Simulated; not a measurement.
{"formula": "La2AgP2O", "space_group": "C2/m", "property": "relaxed structure and formation energy", "method": {"name": "r²SCAN", "program": "dft", "known_error": "On compounds other than oxides and halides in our tests, it missed measured formation enthalpies by 0.06 eV per atom and volumes by 1.6% on average. Its competing phases and elements may have used any of our builds. Put on one zero, their energies agreed within 0.13 meV per atom in nine of ten, but about one magnetic run in fifty ended in another state."}, "notes": ["A learned potential took the relaxation's first steps, and DFT finished it. No distortion of lower symmetry was looked for, except any that an order of spins or orbitals brings, so the crystal may be unstable against one.", "The hull is built from a list of measured and predicted phases of these elements, in the same method. Most of those were relaxed by a learned potential and then loosely by DFT, which in a few left the potential's cell as it was.", "In our tests the cohesive energies of 22 transition metals missed by 0.4 eV per atom on average, and a compound carries its elements' errors in proportion.", "A label such as La1 counts that element's sites, in the structure's order.", "The formation energy is relative to double hcp La, fcc Ag, black P (measured enthalpies usually start from red P or else from white P, which lies higher) and O₂ molecules.", "Our list of phases has no other structure of this formula, so none was compared.", "r²SCAN puts Cu's and Ag's filled d levels too high, so such a compound's gap is typically 0.6 to 1.1 eV too narrow, and can close."], "caution": "Some of these results are doubtful; see the notes after them.", "values": {"formation_energy_eV_per_atom": -1.881, "energy_above_hull_meV_per_atom": 6, "cohesive_energy_eV_per_atom": 5.27, "band_gap_eV": 0.35, "gap_is_direct": false, "least_direct_gap_eV": 0.41, "density_g_per_cm3": 6.05, "volume_Å3_per_atom": 21.22, "magnetic_order": "none", "dimensions_of_bonding": 3, "is_polar": false, "nearest_neighbours_Å": {"P–P": 2.21, "La–O": 2.41, "Ag–P": 2.47}, "neighbours": {"La1": "3 O (2 at 2.41 and 1 at 2.43 Å), 4 P (1 at 3.04, 2 at 3.31 and 1 at 3.36 Å) and 2 Ag at 3.38 Å [1 more P at 3.78 Å]", "La2": "1 O at 2.42 Å, 7 P at 3.04 to 3.35 Å and 3 Ag (1 at 3.18 and 2 at 3.33 Å)", "Ag": "3 P (2 at 2.47 and 1 at 2.51 Å) and 5 La (1 at 3.18, 2 at 3.33 and 2 at 3.38 Å) [AgP₃ trigonal plane]", "P1": "2 Ag at 2.47 Å (123° apart) and 5 La (3 at 3.04, 1 at 3.27 and 1 at 3.36 Å)", "P2": "1 P at 2.21 Å, 1 Ag at 2.51 Å (P–P–Ag 113°) and 6 La (2 at 3.06, 2 at 3.31 and 2 at 3.35 Å)", "O": "4 La (2 at 2.41, 1 at 2.42 and 1 at 2.43 Å)"}, "shortest_distances_of_other_pairs_Å": {"La–La": 3.76}, "lowest_mixture_of_other_formulas": [{"formula": "LaP", "space_group": "Fm-3m", "share_of_atoms": 0.583, "formation_energy_eV_per_atom": -1.823, "structure_is_from": "the Materials Project"}, {"formula": "LaPO4", "space_group": "P2_1/c", "share_of_atoms": 0.25, "formation_energy_eV_per_atom": -3.298, "structure_is_from": "the Materials Project"}, {"formula": "Ag", "share_of_atoms": 0.167}], "energy_above_that_mixture_meV_per_atom": 6}, "structure": {"cell": {"a": 15.312, "b": 4.34, "c": 10.157, "beta": 131.01}, "sites": [["La", "4i", 0.1339, 0, 0.3119], ["La", "4i", 0.1726, 0, 0.7307], ["Ag", "4i", 0.4109, 0, 0.1223], ["P", "4i", 0.1517, 0, 0.0312], ["P", "4i", 0.454, 0, 0.55], ["O", "4i", 0.278, 0, 0.6286]], "relaxed_in": "r²SCAN", "before_relaxation": {"source": "a calculated one, made by putting other elements into a structure from the Materials Project or the Crystallography Open Database and relaxing it with the learned potential PET-OMat", "space_group": "C2/m", "cell": {"a": 15.393, "b": 4.333, "c": 10.134, "beta": 130.72}, "sites": [["La", "4i", 0.1345, 0, 0.314], ["La", "4i", 0.1718, 0, 0.7326], ["Ag", "4i", 0.4118, 0, 0.122], ["P", "4i", 0.1541, 0, 0.0349], ["P", "4i", 0.4547, 0, 0.5511], ["O", "4i", 0.2772, 0, 0.6283]]}}, "notes_on_the_results": {"notes": ["With a gap as narrow as this crystal's, r²SCAN can put the wrong valley lowest, as it does in Ge.", "Through its 4 P and 3 O, La1 shares faces with 2 La, edges with 7 La and 2 Ag, and corners with 7 La and 2 Ag. Through its 7 P and 1 O, La2 shares faces with 5 La, edges with 6 La and 3 Ag, and corners with 7 La and 4 Ag. Through its 3 P, Ag shares edges with 5 La, and corners with 6 La and 2 Ag (Ag–P–Ag 123°).", "No moments survive from a start with parallel spins.", "The band gap is indirect, from Γ to a point near k = (0.5, 0, −0.39). At their nearest, the two edges' k-points lie 0.25 Å⁻¹ apart. The least direct gap lies at Γ. Here k is in the reciprocal axes of the conventional cell."]}, "run_times": {"relaxation_and_ground_state": ["The learned potential PET-MAD, first guess at the structure, which DFT may not use (12 atoms): 14 s on 4 vCPUs (Intel Xeon).", "r²SCAN single point, 2 runs (12 atoms): 14 s (40 k-points, spin-polarised) and 20 s (160 k-points) on 4 vCPUs (AMD EPYC).", "r²SCAN single point (12 atoms, 192 k-points): 9 s on 16 vCPUs (AMD EPYC).", "r²SCAN relaxation (12 atoms, 81 k-points, 7 steps): 14 s on 16 vCPUs (AMD EPYC).", "r²SCAN single point with band energies (12 atoms, 81 k-points, bands at 147 k-points): 12 s on 16 vCPUs (AMD EPYC).", "r²SCAN single point with band energies, 2 runs (12 atoms, 81 k-points): 20 s (bands at 10 k-points) and 22 s (bands at 25 k-points) on 4 vCPUs (AMD EPYC).", "Together these used 15 vCPU-minutes."]}}